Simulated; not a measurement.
{"formula": "ZnIn2Te4", "space_group": "I-4", "property": "surface energy and band edges", "of": {"face": "(1 0 3)", "terminations": ["Te, with In at 0.38 Å beneath it as cut", "Te, with Zn at 0.45 Å beneath it as cut"]}, "method": {"name": "r²SCAN+rVV10 on a slab", "program": "dft"}, "notes": ["The cut breaks 4.4 In–Te (2.81 Å) and 1.5 Zn–Te (2.66 Å) bonds per nm², for the two new faces together.", "The slab's two sides differ, so its energy and stress are their means, and any pair of numbers is in the order of the terminations.", "The slab is bare and stoichiometric. A learned potential (PET-OMat) chose its cut.", "The values leave out spin–orbit coupling.", "The remaining notes are on the crystal's structure and ground state.", "The gap in r²SCAN+rVV10 is typically 20 to 30% too narrow, by our tests.", "With spin–orbit coupling a gap in r²SCAN+rVV10 is usually too narrow, so it needn't be nearer the real one than the gap without."], "caution": "Some of these results are doubtful; see the notes after them.", "structure": {"cell": {"a": 6.157, "c": 12.335}, "sites": [["Zn", "2a", 0, 0, 0], ["In", "2b", 0, 0, 0.5], ["In", "2c", 0, 0.5, 0.25], ["Te", "8g", 0.2134, 0.2648, 0.8676]], "relaxed_in": "r²SCAN+rVV10", "starting_structure": "a calculated one from the Materials Project", "slab": {"atoms": 42, "thickness_A": 20.5, "surface_cell": {"a": 6.16, "b": 11.52, "gamma": 105.5}}}, "values": {"mean_surface_energy_J_per_m2": null, "ionisation_energy_eV": null, "electron_affinity_eV": null}, "ground_state": {"method": "r²SCAN+rVV10", "program": "dft", "energy_above_hull_meV_per_atom": 0, "magnetic_order": "none"}, "notes_on_the_results": {"notes": ["As cut, the slab has an electric field inside, from a polar cut or from charge that passes between its sides, and it wasn't relaxed. Another termination of this face needn't have one. Such a field tilts a slab's levels, and makes its energy depend on its thickness. So its figures are unreliable, and none is given as a value."], "on_the_method": {"known_error": "None applies, since it gives no value."}}, "run_times": {"this_property": ["The learned potential PET-OMat, first guess at the structure, which DFT may not use (7 atoms): 10 s on 4 vCPUs (AMD EPYC).", "The learned potential PET-OMat, screening and relaxations of candidate slabs, 5 runs (at most 128 atoms): from 51 s (1 face) to 4.1 min (14 faces) on 16 vCPUs, summing to 9.1 min.", "r²SCAN+rVV10 single point, 27 runs: from 11 s (14 atoms, 32 k-points) to 7.9 min (84 atoms, 25 k-points, cell with vacuum) on 16 vCPUs, summing to 42 min.", "r²SCAN+rVV10 single point, 9 runs: from 4 s (7 atoms, 64 k-points) to 1.7 min (7 atoms, 960 k-points) on 4 vCPUs, summing to 5.0 min.", "r²SCAN+rVV10 relaxation in a fixed cell, 6 runs (cell with vacuum): from 31 s (28 atoms, 6 k-points, 5 steps) to 4.0 min (84 atoms, 4 k-points, 8 steps) on 16 vCPUs (AMD EPYC), summing to 10 min.", "r²SCAN+rVV10 single point with band energies, 3 runs (cell with vacuum): from 1.8 min (42 atoms, 8 k-points, bands at 14 k-points) to 6.7 min (84 atoms, 9 k-points, bands at 14 k-points) on 16 vCPUs (AMD EPYC), summing to 12 min.", "r²SCAN+rVV10 single point with band energies, 2 runs (7 atoms, bands at 1 k-point): 10 s (32 k-points) and 11 s (75 k-points) on 4 vCPUs (AMD EPYC).", "HSE06 single point with band energies (7 atoms, 75 k-points, bands at 3 k-points): 22 s on 16 vCPUs (AMD EPYC 9R45).", "HSE06 single point, 2 runs (cell with vacuum): 4.5 min (28 atoms, 2 k-points) and 55 min (42 atoms, 4 k-points) on 16 vCPUs (AMD EPYC).", "HSE06 single point (56 atoms, 4 k-points, cell with vacuum): 2.4 h on 32 vCPUs (Intel Xeon).", "Together these used 112 vCPU-hours.", "These runs were for 7 cuts of its faces together."]}}